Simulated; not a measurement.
{"formula": "LaUZn2Sb2O2", "space_group": "P4mm", "property": "Mössbauer parameters", "of": {"nucleus": "121Sb"}, "method": {"name": "r²SCAN", "program": "dft", "known_error": "In our tests its isomer shifts missed 16 measured ones by 0.5 mm/s on average, and its quadrupole couplings missed 83 measured ones of various elements, three of them Sb's, by 10% in the median."}, "notes": ["The parameters are for atoms at rest. Velocities are for the γ ray of 37.13 keV. The coupling is eQVzz, for the ground level's tabulated quadrupole moment Q of −543 mb (Stone, IAEA, INDC(NDS)-0833, 2021). A site's number counts its element's sites in the structure's order.", "The hyperfine field rests on the calculated magnetic order, leaves out its orbital and dipolar parts, and isn't given as a value. At Sb in Pd₂MnSb it was 15% too large (Phys. Rev. C 13, OSTI 7362589).", "The isomer shift is against InSb, from the density at the nucleus by a straight line that is fitted to the measured shifts of 16 sites. In our tests that line put InSb itself at +0.47 mm/s, and not at zero. How well it ranks similar crystals hasn't been tested.", "Spin–orbit coupling is left out, which can move the gradients at and beside U and Sb. In our tests it moved some heavy elements' by next to nothing, and Bi's in Bi₂Se₃ by over half.", "The gradients are those of the magnetic state, whose order, uneven filling of the orbitals or slight distortion can give a site a gradient or an asymmetry that the structure's symmetry forbids.", "A range runs over a site's atoms, which the magnetic state makes differ.", "The remaining notes are on the crystal's structure and ground state.", "A partly filled 5f shell has several states in r²SCAN, and a calculation can end in one that is up to 0.1 eV per atom above the lowest, with another gap and another ranking of the magnetic orders. In our tests, r²SCAN's volumes for metals with moments on uranium ran from 4% too small to 7% too large.", "r²SCAN puts the filled 5f levels of uranium too high and the empty ones too low, so the real gap may be much wider than r²SCAN's.", "r²SCAN can choose the wrong magnetic order, or give one to a crystal that really has none."], "caution": "The crystal's structure or ground state is in some doubt; see the notes after the results.", "structure": {"cell": {"a": 4.169, "c": 9.593}, "sites": [["La", "1a", 0, 0, 0], ["U", "1b", 0.5, 0.5, 0.2469], ["Zn", "2c", 0.5, 0, 0.6217], ["Sb", "1a", 0, 0, 0.4419], ["Sb", "1b", 0.5, 0.5, 0.8041], ["O", "2c", 0.5, 0, 0.1292]], "relaxed_in": "r²SCAN", "starting_structure": "a calculated one from the Open Quantum Materials Database"}, "values": {"sites": {"Sb1": {"isomer_shift_mm_per_s": {"from": 0.82, "to": 0.83}, "quadrupole_coupling_mm_per_s": {"from": -2.02, "to": -1.82}, "Vzz_1e21_V_per_m2": {"from": 4.15, "to": 4.6}, "asymmetry": {"from": 0.1, "to": 0.26}, "Vzz_axis": "along c", "contact_hyperfine_field_T": null}, "Sb2": {"isomer_shift_mm_per_s": 0.94, "quadrupole_coupling_mm_per_s": -2.3, "Vzz_1e21_V_per_m2": 5.25, "asymmetry": 0.08, "Vzz_axis": "at 46° to its shortest bond (to Zn)", "contact_hyperfine_field_T": null}}, "mean_isomer_shift_mm_per_s": 0.88}, "ground_state": {"method": "r²SCAN", "program": "dft", "energy_above_hull_meV_per_atom": 56, "magnetic_order": "antiferromagnetic", "kind_of_order_is_decided_in_this_method": false}, "notes_on_the_results": {"notes": ["At Sb1 the calculation gives a contact hyperfine field of zero.", "At Sb2 the calculation gives a contact hyperfine field of size 3.9 T.", "By Löwdin's projections, Sb1's valence shell holds 1.67 s and 4.31 p electrons, of which the p orbital along the axis of Vzz holds 1.43 electrons, and the two across it 1.44 each on average; Sb2's valence shell holds 1.69 s and 4.38 p electrons, of which the p orbital along the axis of Vzz holds 1.44 electrons, and the two across it 1.47 each on average. These counts move charge from anions to cations, so they compare only between sites with like neighbours, and to about 0.03 electron. In our tests an imbalance of under 0.2 electron followed the gradient poorly. In a few test crystals an s electron was worth about −19 mm/s of shift, and a p electron +1.", "The remaining notes are on the crystal's structure and ground state.", "The ground state's moments on uranium are the spins alone, without the orbital moments that spin–orbit coupling brings. The real moments on uranium, and their order, may be quite different, and in many such metals they vanish.", "The magnetic order is undecided, since the lowest states are too close to rank with confidence.", "In its magnetic order, a distortion shifts atoms by up to 0.03 Å, which is averaged out in the structure that is given."]}, "run_times": {"this_property": ["r²SCAN single point with electric field gradients, 2 runs (32 atoms, spin-polarised): 4.7 min (96 k-points) and 7.1 min (160 k-points) on 16 vCPUs (Intel Xeon).", "r²SCAN single point (32 atoms, 160 k-points, spin-polarised): 3.8 min on 16 vCPUs (AMD EPYC).", "Together these used 4.2 vCPU-hours."]}}